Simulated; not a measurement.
{"formula": "MnAu4Zn3", "space_group": "I4/mmm", "property": "relaxed structure and formation energy", "method": {"name": "r²SCAN", "program": "dft", "known_error": "On magnetic metals in our tests, it missed measured formation enthalpies by 0.08 eV per atom and volumes by 2% on average. Its competing phases and elements may have used any of our builds. Put on one zero, their energies agreed within 0.13 meV per atom in nine of ten, but about one magnetic run in fifty ended in another state."}, "notes": ["A learned potential took the relaxation's first steps, and DFT finished it. No distortion of lower symmetry was looked for, except any that an order of spins or orbitals brings, so the crystal may be unstable against one.", "The values with spin–orbit coupling rest on a further run, with no atom moved and the spins started along c. All the others leave it out.", "The hull is built from a list of measured and predicted phases of these elements, in the same method. Most of those were relaxed by a learned potential and then loosely by DFT, which in a few left the potential's cell as it was.", "In our tests the cohesive energies of 22 transition metals missed by 0.4 eV per atom on average, and a compound carries its elements' errors in proportion.", "The states at the Fermi level are averaged over about 0.1 eV.", "A label such as Zn1 counts that element's sites, in the structure's order.", "The formation energy is relative to antiferromagnetic δ-Mn (lower in r²SCAN than its usual form), fcc Au and hcp Zn.", "Our list of phases has no other structure of this formula, so none was compared.", "r²SCAN can give a metal moments that are too large, or that the real one lacks, and can choose the wrong order."], "values": {"formation_energy_eV_per_atom": -0.252, "energy_above_hull_meV_per_atom": 8, "cohesive_energy_eV_per_atom": 2.92, "band_gap_eV": 0.0, "states_at_fermi_level_per_eV_per_atom": 0.26, "unenhanced_sommerfeld_coefficient_mJ_per_K2_per_mol_of_atoms": 0.62, "density_g_per_cm3": 13.63, "volume_Å3_per_atom": 15.82, "magnetic_order": "ferromagnetic", "kind_of_order_is_decided_in_this_method": true, "net_moment_μB_per_formula_unit": 4.28, "formation_energy_with_spin_orbit_eV_per_atom": -0.261, "band_gap_with_spin_orbit_eV": 0.0, "states_at_fermi_level_with_spin_orbit_per_eV_per_atom": 0.27, "dimensions_of_bonding": 3, "is_polar": false, "nearest_neighbours_Å": {"Au–Zn": 2.72, "Mn–Au": 2.75}, "neighbours": {"Mn": "8 Au at 2.75 Å and 6 Zn (2 at 3.13 and 4 at 3.18 Å)", "Au": "6 Zn (2 at 2.72, 2 at 2.73 and 2 at 2.75 Å), 2 Mn at 2.75 Å and 6 Au (1 at 3.10, 1 at 3.17 and 4 at 3.18 Å)", "Zn1": "8 Au at 2.75 Å, 2 Zn at 3.14 Å and 4 Mn at 3.18 Å", "Zn2": "8 Au (4 at 2.72 and 4 at 2.73 Å), 1 Mn at 3.13 Å and 5 Zn (1 at 3.14 and 4 at 3.18 Å)"}, "lowest_mixture_of_other_formulas": [{"formula": "AuZn", "space_group": "P2_13", "share_of_atoms": 0.75, "formation_energy_eV_per_atom": -0.232, "structure_is_by_analogy": true}, {"formula": "MnAu", "space_group": "P4/mmm", "share_of_atoms": 0.25, "formation_energy_eV_per_atom": -0.345, "structure_is_from": "the Materials Project"}], "energy_above_that_mixture_meV_per_atom": 8}, "structure": {"cell": {"a": 4.492, "c": 12.543}, "sites": [["Mn", "2a", 0, 0, 0], ["Au", "8g", 0, 0.5, 0.1266], ["Zn", "2b", 0, 0, 0.5], ["Zn", "4e", 0, 0, 0.2493]], "relaxed_in": "r²SCAN", "before_relaxation": {"source": "a calculated one from the Alexandria database", "space_group": "I4/mmm", "cell": {"a": 4.561, "c": 12.524}, "sites": [["Mn", "2a", 0, 0, 0], ["Au", "8g", 0, 0.5, 0.1254], ["Zn", "2b", 0, 0, 0.5], ["Zn", "4e", 0, 0, 0.2483]]}}, "notes_on_the_results": {"notes": ["The AuZn in the mixture lies 10 meV per atom below a measured form, which is in space group Pm-3m (COD 1510322).", "The relaxed crystal is itself among the listed phases, one from Alexandria."]}, "run_times": {"relaxation_and_ground_state": ["The learned potential PET-OMat, first guess at the structure, which DFT may not use (8 atoms): 12 s on 4 vCPUs (AMD EPYC).", "r²SCAN single point, 9 runs (spin-polarised): from 5 s (8 atoms, 256 k-points, light settings) to 2.5 min (32 atoms, 196 k-points) on 4 vCPUs, summing to 7.4 min.", "r²SCAN single point (16 atoms, 128 k-points, spin-polarised, light settings): 16 s on 16 vCPUs (Intel Xeon Platinum 8259CL).", "r²SCAN single point (8 atoms, 288 k-points, spin-polarised, light settings): 3 s on one H100 GPU.", "r²SCAN relaxation, 2 runs (spin-polarised): 40 s (8 atoms, 288 k-points, 8 steps) and 44 s (16 atoms, 144 k-points, 5 steps) on 4 vCPUs (Intel Xeon 6975P-C).", "r²SCAN relaxation, 2 runs (spin-polarised): 4 s (8 atoms, 800 k-points, 6 steps) and 5 s (32 atoms, 72 k-points, 5 steps) on one H100 GPU.", "r²SCAN relaxation (16 atoms, 384 k-points, spin-polarised, 6 steps): 16 s on 16 vCPUs (AMD EPYC).", "r²SCAN single point with band energies (8 atoms, 800 k-points, bands at 172 k-points, spin-polarised): 99 s on 4 vCPUs (Intel Xeon Platinum 8259CL).", "r²SCAN single point with density of states (8 atoms, 147 k-points, 1,176-point k-mesh for the density of states, spin-polarised): 10 s on 4 vCPUs (AMD EPYC 9R45).", "r²SCAN+SOC single point with density of states (8 atoms, 147 k-points, 1,176-point k-mesh for the density of states): 51 s on 4 vCPUs (Intel Xeon 6975P-C).", "Together these used 55 vCPU-minutes and 12 s of an H100."]}}